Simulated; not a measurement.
{"formula": "Mg8RhGe2", "space_group": "C2/m", "property": "electric field gradients and quadrupole couplings", "method": {"name": "r²SCAN", "program": "dft", "known_error": "In our tests on 74 crystals, 83 quadrupole couplings of various elements lay typically 10% from the measured ones, and within 25% four times in five, though small ones can be far off."}, "notes": ["The gradients are for atoms at rest. Vzz is the tensor's principal value of largest size. A coupling is the size of eQVzz/h, for the isotope's tabulated quadrupole moment Q (Stone, IAEA, INDC(NDS)-0833, 2021). A site's number counts its element's sites in the structure's order."], "caution": "Some of these results are doubtful; see the notes after them.", "structure": {"cell": {"a": 15.727, "b": 4.438, "c": 6.651, "beta": 113.22}, "sites": [["Mg", "4i", 0.0935, 0, 0.4358], ["Mg", "4i", 0.1609, 0, 0.9399], ["Mg", "4i", 0.3159, 0, 0.726], ["Mg", "4i", 0.4741, 0, 0.1969], ["Rh", "2a", 0, 0, 0], ["Ge", "4i", 0.32, 0, 0.3157]], "relaxed_in": "r²SCAN", "starting_structure": "a calculated one from the Alexandria database"}, "values": {"sites": {"Mg1": {"Vzz_1e21_V_per_m2": 2.07, "asymmetry": 0.8, "Vzz_axis": "at 80° to its shortest bond (to Rh)", "isotope": "25Mg", "quadrupole_coupling_size_MHz": 9.94, "highest_NQR_line_MHz": 2.72}, "Mg2": {"Vzz_1e21_V_per_m2": -1.17, "asymmetry": 0.41, "Vzz_axis": "along a (towards a neighbouring Rh)", "isotope": "25Mg", "quadrupole_coupling_size_MHz": 5.63, "highest_NQR_line_MHz": 1.64}, "Mg3": {"Vzz_1e21_V_per_m2": -0.33, "asymmetry": 0.77, "Vzz_axis": "at 20° to its shortest bond (to Ge)", "isotope": "25Mg", "quadrupole_coupling_size_MHz": 1.59, "highest_NQR_line_MHz": 0.436}, "Mg4": {"Vzz_1e21_V_per_m2": 1.75, "asymmetry": 0.77, "Vzz_axis": "at 76° to its shortest bond (to Rh)", "isotope": "25Mg", "quadrupole_coupling_size_MHz": 8.43, "highest_NQR_line_MHz": 2.32}, "Rh": {"Vzz_1e21_V_per_m2": 4.77, "asymmetry": 0.77}, "Ge": {"Vzz_1e21_V_per_m2": -1.59, "asymmetry": 0.72, "isotope": "73Ge", "quadrupole_coupling_size_MHz": 7.54, "highest_NQR_line_MHz": 1.2}}}, "ground_state": {"method": "r²SCAN", "program": "dft", "energy_above_hull_meV_per_atom": 84, "magnetic_order": "none"}, "notes_on_the_results": {"notes": ["At Rh and Ge, a coarser mesh of k-points may change the gradient by up to a quarter, or by 0.04 × 10²¹ V/m² where it is small."]}, "run_times": {"this_property": ["r²SCAN single point with electric field gradients, 2 runs (11 atoms): 15 s (450 k-points) and 43 s (960 k-points) on 16 vCPUs (Intel Xeon)."]}}